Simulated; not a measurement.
{"formula": "Au6Zn8Ga", "space_group": "R-3", "property": "orbital make-up of the electronic states", "method": {"name": "r²SCAN, with Löwdin's projections of the states", "program": "our DFT code", "known_error": "In our tests on 61 crystals, our DFT code and VASP agreed within 0.05 eV on a centre and 1 point on a share nine times in ten, but another choice of orbitals often changes a share by 10 to 60% of itself, and typically moves a centre by 0.1 eV, or by 0.3 for an early metal's d and 0.7 for a metal's p."}, "notes": ["Our DFT code projects the states on free atoms' orbitals, made orthogonal by Löwdin's method, and our own script averages over energy, so counts and shares are approximate.", "A shell's centre is the mean energy of the middle 80% of its filled states, over all its element's atoms, and its marks are the means around their 10% and 90% points. Its count includes its share of the bonds, so a formally empty shell has one too.", "In our tests against measurement (in arXiv:1505.05245 and arXiv:2007.11150), r²SCAN put the d states of Zn and Cd 1.6 to 3.2 eV too high.", "Energies are from the Fermi level, and states are counted down to −12 eV, or −17 for Zn 3d, Ga 4s and Ga 4p. A shell may have gaps between its marks, so its centre is a mean and needn't be a level. Weight in a distant band can pull a mark far out, and the centre too.", "Densities of states are of both spins, and are converged to about 5%, except beside narrow peaks and in dips. Those at the Fermi level are averaged over about 0.1 eV, so beside a steep edge they take in its tail.", "These states are calculated without spin–orbit coupling, which would split Au 5d."], "caution": "Some of these results are doubtful; see the notes after them.", "structure": {"cell": {"a": 7.453, "c": 16.138}, "sites": [["Au", "18f", -0.0001, 0.3338, 0.722], ["Zn", "6c", 0, 0, 0.3321], ["Zn", "18f", 0.0007, 0.3384, 0.88], ["Ga", "3a", 0, 0, 0]], "relaxed_in": "r²SCAN", "starting_structure": "a calculated one from the Alexandria database"}, "values": {"filled_shells": {"Au 5d": {"electrons_per_atom": 9.7, "centre_eV": -5.2, "lower_mark_eV": -7.2, "upper_mark_eV": -3.9}, "Zn 3d": {"electrons_per_atom": 10.0, "centre_eV": -7.47, "lower_mark_eV": -8.0, "upper_mark_eV": -6.4}, "Ga 4s": {"electrons_per_atom": 1.5, "centre_eV": -6.63, "lower_mark_eV": -9.9, "upper_mark_eV": -1.5}, "Ga 4p": {"electrons_per_atom": 2.8, "centre_eV": -3.94, "lower_mark_eV": -8.1, "upper_mark_eV": -0.5}}, "states_at_the_fermi_level_per_eV_per_atom": 0.26, "mean_states_per_eV_per_atom_in_ranges_from_the_fermi_level": {"−1.5 to 0 eV": 0.3, "−0.3 to 0 eV": 0.29, "0 to 0.3 eV": 0.24, "0 to 1.5 eV": 0.2}, "shares_at_the_fermi_level_percent": {"Ga 4p": 11, "Au 5d": 8, "Ga 4s": 2, "Zn 3d": 1, "the rest": 77}, "states_at_the_fermi_level_per_eV_per_atom_of_its_element": {"Au 5d": 0.053, "Zn 3d": 0.006, "Ga 4s": 0.074, "Ga 4p": 0.44}}, "ground_state": {"method": "r²SCAN", "program": "our DFT code", "energy_above_hull_meV_per_atom": 7, "magnetic_order": "none"}, "notes_on_the_results": {"notes": ["Within 1.5 eV of the Fermi level the density of states, per eV and atom and averaged over about 0.1 eV, is highest (0.33) at −0.85 eV. Within 1.5 eV of the Fermi level it is lowest (0.16) at +1.25 eV.", "The rest of the states lies in shells that aren't named, such as most elements' outer s, or in no orbital, as between the atoms. At the Fermi level it is so large that the named shells are a poor description. Most metals' empty p shells aren't projected on, so their neighbours' counts and shares take in part of that weight."]}, "run_times": {"this_property": ["Our DFT code, r²SCAN single point with density of states (15 atoms, 6×6×6 k-mesh, 11×11×11 k-mesh for the density of states): 39 s on 16 vCPUs (AMD EPYC)."]}}